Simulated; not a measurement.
{"formula": "CoHf3Se6", "space_group": "R-3", "property": "magnetic ground state among collinear orders", "method": {"name": "r²SCAN", "program": "dft", "known_error": "On metals of V to Ni other than oxides and halides in our tests, it told rightly whether a magnet has a net moment or is an antiferromagnet in 82 of 96, made strong magnets' net moments 14% too large on average, and gave moments to 13 of 22 that have no magnetic order. Its competing phases and elements may have used any of our builds. Put on one zero, their energies agreed within 0.13 meV per atom in nine of ten, but about one magnetic run in fifty ended in another state."}, "notes": ["The moments are spins alone, and a site's is that within a sphere whose radius is about 0.4 of its atom's shortest bond.", "The values with spin–orbit coupling rest on a further run, with no atom moved and the spins started along c. All the others leave it out.", "Plain r²SCAN's moments in the antiferromagnetic metals that we tested were about right where the measured ones are large, but 1 to 2 μB too high where those are about 2 μB or less. Plain r²SCAN also gives moments, small or large, to many metals that have no magnetic order.", "Without a U, r²SCAN can turn an insulating sulfide or selenide with moments into a metal, as r²SCAN did GaV₄S₈ in our tests, though most such metals had no gap in HSE06 either.", "r²SCAN puts the magnetic metals Cr, Fe and Co too low in energy beside many of their compounds, so this crystal's energy above the hull may be too high."], "caution": "Some of these results are doubtful; see the notes after them.", "values": {"magnetic_order": "antiferromagnetic", "kind_of_order_is_decided_in_this_method": false, "net_moment_μB_per_formula_unit": 0.0, "site_moments_μB": {"Co": [1.86, -1.86]}, "with_spin_orbit": {"sizes_of_spin_moments_μB": {"Co": 1.86}}, "without_it_on_the_same_k_points": {"sizes_of_spin_moments_μB": {"Co": 1.86}}, "list_of_orders": [{"order": "the ground state's order (spins opposed in 2/3 of the Co–Co pairs at 6.46 Å and 1/3 at 7.16 Å)", "energy_meV_per_magnetic_atom": -0.5}, {"order": "parallel spins", "energy_meV_per_magnetic_atom": 0}, {"order": "spins opposed in none of the Co–Co pairs at 6.46 Å and all at 7.16 Å", "energy_meV_per_magnetic_atom": 5.1}, {"order": "spins opposed in 2/3 of the Co–Co pairs at 6.46 Å and 2/3 at 7.16 Å", "energy_meV_per_magnetic_atom": 6.3}]}, "structure": {"cell": {"a": 6.459, "c": 18.339}, "sites": [["Co", "3a", 0, 0, 0], ["Hf", "3b", 0, 0, 0.5], ["Hf", "6c", 0, 0, 0.1664], ["Se", "18f", -0.0001, 0.3325, 0.4129]], "relaxed_in": "r²SCAN", "starting_structure": "a guess, made by putting other elements into a known structure and scaling its cell"}, "ground_state": {"method": "r²SCAN", "program": "dft", "energy_above_hull_meV_per_atom": 89}, "notes_on_the_results": {"notes": ["By their coarse meshes of k-points, the list's energies can be several meV off.", "The magnetic order is undecided, since the lowest states are too close to rank with confidence. One of them has a net moment of 1.9 μB per formula unit, and the values are for another. Spins are opposed in 2/3 of the Co–Co pairs at 6.46 Å and in 1/3 at 7.16 Å. The spins form alternating (101) layers, 5.4 Å apart. With its spins parallel, the net moment is 1.93 μB per formula unit, which counts the spin outside the spheres too.", "This is the lowest state found from seven collinear starts. The list's distances and energies, per Co, are from rougher runs with fewer k-points, on the structure relaxed from parallel spins. With the full k-points, and relaxed only where that promised a gain, this state lies 2.3 meV per Co below parallel spins. Relaxing this order promised next to no gain, so its structure is the one to which the parallel start relaxed. The list leaves out the state without moments, which lies at +1111."]}}